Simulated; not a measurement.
{"formula": "Ce2Ru2Pb", "space_group": "Cmmm", "property": "orbital make-up of the electronic states", "method": {"name": "r²SCAN, with Löwdin's projections of the states", "program": "our DFT code", "known_error": "In our tests on 61 crystals, our DFT code and VASP agreed within 0.05 eV on a centre and 1 point on a share nine times in ten, but another choice of orbitals often changes a share by 10 to 60% of itself, and typically moves a centre by 0.1 eV, or by 0.3 for an early metal's d and 0.7 for a metal's p."}, "notes": ["Our DFT code projects the states on free atoms' orbitals, made orthogonal by Löwdin's method, and our own script averages over energy, so counts and shares are approximate.", "A shell's centre is the mean energy of the middle 80% of its filled states, over all its element's atoms, and its marks are the means around their 10% and 90% points. Its count includes its share of the bonds, so a formally empty shell has one too.", "Energies are from the Fermi level, and states are counted down to −12 eV, or −17 for Ce 5d, Pb 6s and Pb 6p. A shell may have gaps between its marks, so its centre is a mean and needn't be a level. Weight in a distant band can pull a mark far out, and the centre too.", "Densities of states are of both spins, and are converged to about 5%, except beside narrow peaks and in dips. Those at the Fermi level are averaged over about 0.1 eV, so beside a steep edge they take in its tail.", "The rest of the states lies in shells that aren't named, such as most elements' outer s, or in no orbital, as between the atoms. Most metals' empty p shells aren't projected on, so their neighbours' counts and shares take in part of that weight.", "The d shell of Ce is wide enough to take in part of the neighbours' states, so its weight in the filled states and at the Fermi level can be too high.", "These states are calculated without spin–orbit coupling, which would split Ce 4f and Pb 6p.", "The remaining notes are on the crystal's structure and ground state.", "r²SCAN leaves the 4f electron of trivalent Ce at the Fermi level, which can make an insulator a metal. A partly filled 4f shell has several states in r²SCAN, and a calculation can end in one that is up to 0.1 eV per atom above the lowest."], "values": {"filled_shells": {"Ce 5d": {"electrons_per_atom": 2.4, "centre_eV": -2.48, "lower_mark_eV": -4.4, "upper_mark_eV": -0.6}, "Ce 4f": {"electrons_per_atom": 1.1, "centre_eV": -1.2, "lower_mark_eV": -2.7, "upper_mark_eV": -0.2}, "Ru 4d": {"electrons_per_atom": 7.3, "centre_eV": -2.28, "lower_mark_eV": -3.5, "upper_mark_eV": -0.9}, "Pb 6s": {"electrons_per_atom": 1.5, "centre_eV": -8.81, "lower_mark_eV": -9.5, "upper_mark_eV": -5.9}, "Pb 6p": {"electrons_per_atom": 2.5, "centre_eV": -2.15, "lower_mark_eV": -3.7, "upper_mark_eV": -0.4}}, "states_at_the_fermi_level_per_eV_per_atom": 0.7, "mean_states_per_eV_per_atom_in_ranges_from_the_fermi_level": {"−1.5 to 0 eV": 1.01, "−0.3 to 0 eV": 0.83, "0 to 0.3 eV": 0.7, "0 to 1.5 eV": 3.76}, "shares_at_the_fermi_level_percent": {"Ce 4f": 38, "Ce 5d": 27, "Ru 4d": 13, "Pb 6p": 12, "the rest": 10}, "states_at_the_fermi_level_per_eV_per_atom_of_its_element": {"Ce 5d": 0.47, "Ce 4f": 0.66, "Ru 4d": 0.24, "Pb 6s": 0.007, "Pb 6p": 0.41}}, "structure": {"cell": {"a": 3.811, "b": 15.778, "c": 3.737}, "sites": [["Ce", "4i", 0, 0.1488, 0], ["Ru", "4j", 0, 0.3227, 0.5], ["Pb", "2c", 0.5, 0, 0.5]], "relaxed_in": "r²SCAN", "starting_structure": "a calculated one from the Alexandria database"}, "ground_state": {"method": "r²SCAN", "program": "our DFT code", "energy_above_hull_meV_per_atom": 22, "magnetic_order": "none"}, "notes_on_the_results": {"notes": ["Within 1.5 eV of the Fermi level the density of states, per eV and atom and averaged over about 0.1 eV, is highest (9.05) at +0.85 eV. It stays above half of that from +0.58 to +1.13 eV. Within 1.5 eV of the Fermi level it is lowest (0.65) at +0.05 eV."]}, "run_times": {"this_property": ["Our DFT code, r²SCAN single point with density of states (5 atoms, 10×10×10 k-mesh, 18×18×18 k-mesh for the density of states): 53 s on 16 vCPUs (Intel Xeon)."]}}